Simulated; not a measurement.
{"formula": "Li5Ce5Si4N12", "space_group": "P-4b2", "property": "a calculation that gave no result", "of": {"calculation": "small strains"}, "method": {"name": "small strains, for the crystal as relaxed in r²SCAN", "program": "The DFT code for the ground state"}, "notes": ["The remaining notes are on the crystal's structure and ground state.", "r²SCAN leaves the 4f electron of trivalent Ce at the Fermi level, which can make an insulator a metal. A partly filled 4f shell has several states in r²SCAN, and a calculation can end in one that is up to 0.1 eV per atom above the lowest.", "Beside the open 4f shell of trivalent Ce, Eu or Yb, the gap in r²SCAN usually opens at the 4f levels, and was 4 to 8 times too narrow in our tests on five oxides.", "r²SCAN can choose the wrong magnetic order, or give one to a crystal that really has none."], "caution": "The crystal's structure or ground state is in some doubt; see the notes after the results.", "structure": {"cell": {"a": 10.942, "c": 5.546}, "sites": [["Li", "2c", 0, 0.5, 0], ["Li", "8i", 0.114, 0.2929, 0.1455], ["Ce", "2d", 0, 0.5, 0.5], ["Ce", "8i", 0.1183, 0.8796, 0.2686], ["Si", "8i", 0.1104, 0.7323, 0.7625], ["N", "4g", 0.2133, 0.7133, 0], ["N", "4h", 0.1718, 0.6718, 0.5], ["N", "8i", 0.0316, 0.333, 0.8013], ["N", "8i", 0.1054, 0.8926, 0.7339]], "relaxed_in": "r²SCAN", "starting_structure": "a calculated one from the Materials Project"}, "ground_state": {"method": "r²SCAN", "program": "dft", "energy_above_hull_meV_per_atom": 11, "magnetic_order": "ferromagnetic", "kind_of_order_is_decided_in_this_method": false}, "notes_on_the_results": {"notes": ["A strained cell's electrons did not reach self-consistency.", "The remaining notes are on the crystal's structure and ground state.", "The magnetic order is undecided, since the lowest states are too close to rank with confidence."]}, "run_times": {"this_calculation": ["r²SCAN relaxation in a fixed cell for the elastic constants, with its SCF unconverged, 7 runs (52 atoms, 432 k-points, spin-polarised): 37 min to 1.9 h each on 32 vCPUs, summing to 8.6 h."]}}